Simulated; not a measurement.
{"formula": "PdAs2", "space_group": "C2/c", "property": "band gap under pressure", "method": {"name": "r²SCAN, from cells of slightly less and more volume with the shape and atoms relaxed, at 0 K", "program": "dft", "known_error": "In our tests of r²SCAN on nine mostly stiff crystals without moments, the gap's dE/d ln V was on average 1.0 eV from the measured one and its dE/dP 7 meV per GPa, though a soft crystal's error per GPa can be many times that."}, "caution": "Some of these results are doubtful; see the notes after them.", "structure": {"cell": {"a": 7.159, "b": 6.207, "c": 6.223, "beta": 120.17}, "sites": [["Pd", "4c", 0.25, 0.25, 0], ["As", "8f", 0.1958, 0.1154, 0.3337]], "relaxed_in": "r²SCAN", "starting_structure": "a calculated one from the Alexandria database"}, "values": {"gap_slope_with_pressure_meV_per_GPa": -0.4, "gap_slope_with_log_volume_eV": 0.03, "least_direct_gap_slope_with_log_volume_eV": -0.23, "hydrostatic_bulk_modulus_GPa": 72.1}, "ground_state": {"method": "r²SCAN", "program": "dft", "energy_above_hull_meV_per_atom": 14, "band_gap_eV": 0.53, "magnetic_order": "none"}, "notes_on_the_results": {"notes": ["With 2% less and more volume (steps of 0.02 in ln V), and the shape and atoms relaxed, the pressure changes by +1.50 and −1.38 GPa, which is a bulk modulus of 72.1 GPa. Each 1% of volume changes a by 0.67%, b by 0.08% and c by 0.13%, and the angles too.", "The r²SCAN gap changes by −3 meV when squeezed and by −2 meV when stretched, so dE/d ln V is 0.03 eV and dE/dP is −0.4 meV per GPa. The two sides differ, so that slope is rough.", "The least direct gap changes by +1 meV when squeezed and by −8 meV when stretched, so its dE/d ln V is −0.23 eV and its dE/dP is 3.2 meV per GPa. The two sides differ, so that slope is rough.", "A slope of under 1 eV in the volume is within the method's error, so even its sign is unsure.", "The remaining notes are on the crystal's structure and ground state.", "The crystal lies 14 meV per atom above another structure of this formula, a measured one (COD 9012346) in space group Pa-3.", "At its size, the gap in r²SCAN is typically 20 to 40% too narrow, by our tests, and can be under half the real one."]}, "run_times": {"this_property": ["r²SCAN relaxation in a fixed cell, 7 runs (6 atoms, 324 k-points): from 8 s to 13 s (both of those: 3 steps) on 16 vCPUs (AMD EPYC), summing to 69 s.", "r²SCAN single point with band energies, 3 runs (6 atoms, 175 k-points, bands at 65 k-points): 14 s each on 4 vCPUs (AMD EPYC), summing to 42 s.", "Together these used 21 vCPU-minutes."]}}